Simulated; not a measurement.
{"formula": "CoSeCl", "space_group": "P3m1", "property": "band gap", "method": {"name": "HSE06, without phonons or spin–orbit coupling, but for the values that name the coupling", "program": "dft", "known_error": "In our tests on eight compounds of Cr, Fe, Co or Ni without moments, HSE06's gap was always wider than the measured one, by 0.5 to 2.3 eV, about as much as it lay above plain r²SCAN's."}, "notes": ["If this gap lies between the filled and the empty d levels of Co, HSE06 may overstate it, since in pyrite it sets such levels over 1 eV farther apart than GW does (Zhang and Jiang, 2021, Front. Chem. 9, 747972).", "HSE06's band edges were sought on its k-mesh, at points where the ground state's bands lie at or near their edges, and where its own levels pointed to a narrower gap. So a place that symmetry doesn't fix is usually taken from those bands, and is only rough.", "Coordinates of k are in the reciprocal axes of the conventional cell."], "values": {"band_gap_eV": 2.4, "gap_type": "indirect", "valence_top_at": "near k = (0.12, 0, 0)", "conduction_bottom_at": "near k = (0.27, 0.27, 0)", "least_direct_gap_eV": 2.91, "least_direct_gap_at": "near k = (0, 0.25, 0.2)", "band_gap_with_spin_orbit_eV": 2.36}, "structure": {"cell": {"a": 3.346, "c": 5.863}, "sites": [["Co", "1a", 0, 0, 0], ["Se", "1b", "1/3", "2/3", 0.2176], ["Cl", "1c", "2/3", "1/3", 0.7694]], "relaxed_in": "r²SCAN+rVV10", "starting_structure": "a calculated one from the Alexandria database"}, "ground_state": {"method": "r²SCAN+rVV10", "program": "dft", "energy_above_hull_meV_per_atom": 73, "band_gap_eV": 1.3, "magnetic_order": "none"}, "notes_on_the_results": {"notes": ["The gap with spin–orbit coupling is HSE06's, less the 0.04 eV that the coupling takes from the gap in r²SCAN on this structure."]}, "run_times": {"this_property": ["HSE06 single point with band energies, 2 runs (3 atoms, 320 k-points): 6 s (bands at 1 k-point) and 13 s (bands at 10 k-points) on 16 vCPUs (AMD EPYC).", "r²SCAN single point, 2 runs (3 atoms): 4 s (196 k-points) and 8 s (847 k-points) on 4 vCPUs (Intel Xeon).", "r²SCAN single point with band energies, 3 runs (3 atoms, 196 k-points): from 5 s (bands at 68 k-points) to 9 s (bands at 133 k-points) on 4 vCPUs (Intel Xeon), summing to 19 s.", "r²SCAN+SOC single point with band energies (3 atoms, 196 k-points, with a search for the band edges over many further k-points): 13 s on 4 vCPUs (Intel Xeon).", "Together these used 8.0 vCPU-minutes.", "Of these, the runs added for a study of the band edges with spin–orbit coupling (methods run: r²SCAN, r²SCAN+SOC) used 2.9 vCPU-minutes.", "A calculation may also rest on runs that weren't added for it."]}}